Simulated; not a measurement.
{"formula": "Nb3Ir", "space_group": "Pm-3n", "property": "orbital make-up of the electronic states", "method": {"name": "r²SCAN, with Löwdin's projections of the states", "program": "our DFT code", "known_error": "In our tests on 61 crystals, our DFT code and VASP agreed within 0.05 eV on a centre and 1 point on a share nine times in ten, but another choice of orbitals often changes a share by 10 to 60% of itself, and typically moves a centre by 0.1 eV, or by 0.3 for an early metal's d and 0.7 for a metal's p."}, "notes": ["Our DFT code projects the states on free atoms' orbitals, made orthogonal by Löwdin's method, and our own script averages over energy, so counts and shares are approximate.", "A shell's centre is the mean energy of the middle 80% of its filled states, over all its element's atoms, and its marks are the means around their 10% and 90% points. Its count includes its share of the bonds, so a formally empty shell has one too.", "Energies are from the Fermi level, and states are counted down to −12 eV, or −17 for Nb 4d. A shell may have gaps between its marks, so its centre is a mean and needn't be a level. Weight in a distant band can pull a mark far out, and the centre too.", "Densities of states are of both spins, and are converged to about 5%, except beside narrow peaks and in dips. Those at the Fermi level are averaged over about 0.1 eV, so beside a steep edge they take in its tail.", "The rest of the states lies in shells that aren't named, such as most elements' outer s, or in no orbital, as between the atoms. Most metals' empty p shells aren't projected on, so their neighbours' counts and shares take in part of that weight.", "These states are calculated without spin–orbit coupling, which would split Ir 5d."], "structure": {"cell": {"a": 5.149}, "sites": [["Nb", "6c", 0.25, 0, 0.5], ["Ir", "2a", 0, 0, 0]], "relaxed_in": "r²SCAN", "starting_structure": "a measured one from the Crystallography Open Database"}, "values": {"filled_shells": {"Nb 4d": {"electrons_per_atom": 4.2, "centre_eV": -2.47, "lower_mark_eV": -4.8, "upper_mark_eV": -0.7}, "Ir 5d": {"electrons_per_atom": 7.7, "centre_eV": -3.6, "lower_mark_eV": -4.7, "upper_mark_eV": -1.6}}, "states_at_the_fermi_level_per_eV_per_atom": 0.54, "mean_states_per_eV_per_atom_in_ranges_from_the_fermi_level": {"−1.5 to 0 eV": 0.86, "−0.3 to 0 eV": 0.44, "0 to 0.3 eV": 0.74, "0 to 1.5 eV": 0.93}, "shares_at_the_fermi_level_percent": {"Nb 4d": 77, "Ir 5d": 15, "the rest": 8}, "states_at_the_fermi_level_per_eV_per_atom_of_its_element": {"Nb 4d": 0.55, "Ir 5d": 0.32}}, "ground_state": {"method": "r²SCAN", "program": "our DFT code", "energy_above_hull_meV_per_atom": 0, "magnetic_order": "none"}, "notes_on_the_results": {"notes": ["Within 1.5 eV of the Fermi level the density of states, per eV and atom and averaged over about 0.1 eV, is highest (1.38) at −1.45 eV. It stays above half of that from −2.43 to −0.73 eV. Within 1.5 eV of the Fermi level it is lowest (0.43) at −0.15 eV."]}, "run_times": {"this_property": ["Our DFT code, r²SCAN single point with density of states (8 atoms, 7×7×7 k-mesh, 13×13×13 k-mesh for the density of states): 14 s on 4 vCPUs (AMD EPYC)."]}}